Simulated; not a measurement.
{"formula": "ZnGeN2", "space_group": "I-42d", "property": "large polarons", "method": {"name": "r²SCAN, by Fröhlich's model and Feynman's solution of it, from the band masses, the Born charges and the vibrations at Γ", "program": "dft", "known_error": "In our tests on six simple semiconductors and halides, the electrons' coupling lay within 20% of the value that follows from measurements in five (listed by Devreese, arXiv:cond-mat/0004497) and was half of it in CuCl (whose measured phonon we took from memory), and holes, edges of d or f bands and compounds of Pb, Bi or Po weren't tested."}, "notes": ["Masses are in electron masses, at the polar phonons' energy from each band edge, and α is the Fröhlich coupling. The model leaves out short-range forces, which can trap a carrier whatever its α.", "The remaining notes are on the crystal's structure and ground state.", "The gap in r²SCAN is typically 20 to 30% too narrow, by our tests."], "values": {"electron_frohlich_coupling": 0.442, "electron_polaron_binding_meV": 38, "electron_polaron_mass_m_e": 0.22, "hole_frohlich_coupling": 0.975, "hole_polaron_binding_meV": 84, "hole_polaron_mass_m_e": 1.1, "mean_longitudinal_polar_phonon_meV": 85}, "structure": {"cell": {"a": 4.552, "c": 8.742}, "sites": [["Zn", "4a", 0, 0, 0], ["Ge", "4b", 0, 0, 0.5], ["N", "8d", 0.2823, 0.25, 0.125]], "relaxed_in": "r²SCAN", "starting_structure": "a calculated one from the Alexandria database"}, "ground_state": {"method": "r²SCAN", "program": "dft", "energy_above_hull_meV_per_atom": 6, "magnetic_order": "none"}, "notes_on_the_results": {"notes": ["ε∞ is 5.62 and ε₀ is 10.1, and 1/ε∞ − 1/ε₀, as a mean over directions, is 0.0788. The longitudinal polar modes that screen most lie between 66 and 101 meV.", "Electrons, at Γ: the conductivity mass is 0.20, and α uses ⟨√m⟩² = 0.19. Summed over the polar modes, α is 0.44, and with a mean phonon of 85 meV the length √(ħ/2mω) is 15.2 Å. The polaron is bound by 37.9 meV, and its mass is 0.22.", "Holes, at Γ: the conductivity mass is 0.96, and α uses ⟨√m⟩² = 0.94. Summed over the polar modes, α is 0.98, and with a mean phonon of 85 meV the length √(ħ/2mω) is 6.9 Å. The polaron is bound by 84.1 meV, and its mass is 1.1. By direction and band, the masses run from about 0.22 to 1.9 or more, so one mass stands for them only roughly.", "Each band within 0.12 eV of an edge is calculated out to 0.4 Å⁻¹ from it, and interpolated smoothly between the calculated directions. The conductivity mass is from the carriers' mean squared speed in those bands, by Boltzmann's weights. Their kT is set to two fifths of the phonons' energy, so that a parabolic band's current would be carried at that energy.", "For the coupling and the range of masses, a band is taken as a parabola in each direction, which understates α and the polaron's mass where it flattens further out. Where it doesn't reach the phonons' energy, the parabola is fitted where it comes nearest to that, and is rough. In the coupling, a split-off band counts by its Boltzmann factor at 300 K, or is left out if it's over 0.04 eV away and flat in some direction. A polaron's mass is the conductivity mass times the factor that Feynman's whole solution gives for the ellipsoid that best fits its band.", "The remaining notes are on the crystal's structure and ground state.", "The crystal lies 6 meV per atom above another structure of this formula, a measured one (COD 1528213) in space group Pna2_1."]}, "run_times": {"this_property": ["r²SCAN DFPT Γ-point phonons, permittivity and Born charges with their ground state (8 atoms, 147 k-points, further k-points of its own for the field's response): 23 s on 16 vCPUs (AMD EPYC).", "r²SCAN single point with band energies, 2 runs (8 atoms, 5×5×5 k-mesh): 7 s (bands at 49 k-points) and 17 s (bands at 169 k-points) on 4 vCPUs.", "Together these used 7.7 vCPU-minutes."]}}